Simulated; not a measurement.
{"formula": "Sr2CoFeO6", "space_group": "I4/mmm", "property": "electric field gradients and quadrupole couplings", "method": {"name": "r²SCAN+U (U = 2.3 eV on Co and 2.5 eV on Fe)", "program": "dft", "known_error": "In our tests on 74 crystals, none a known magnet or with a U, 83 quadrupole couplings lay typically 10% from the measured ones, but small ones can be far off, and in four salts with nearly degenerate d orbitals Fe's Mössbauer splittings were mostly 1.6 to 3 times too large."}, "notes": ["The gradients are for atoms at rest. Vzz is the tensor's principal value of largest size. A coupling is the size of eQVzz/h, for the isotope's tabulated quadrupole moment Q (Stone, IAEA, INDC(NDS)-0833, 2021). A site's number counts its element's sites in the structure's order.", "The gradients are those of the magnetic state, whose order, uneven filling of the orbitals or slight distortion can give a site a gradient or an asymmetry that the structure's symmetry forbids. Where it makes a site's atoms differ, the largest is given. An NQR line leaves out the hyperfine field of that order, which would split it.", "The remaining notes are on the crystal's structure and ground state.", "r²SCAN+U can choose the wrong magnetic order, or give one to a crystal that really has none.", "With a U, an order of the d orbitals can distort a crystal far more than it really does."], "caution": "Some of these results are doubtful; see the notes after them.", "structure": {"cell": {"a": 5.492, "c": 7.559}, "sites": [["Sr", "4d", 0, 0.5, 0.25], ["Co", "2a", 0, 0, 0], ["Fe", "2b", 0, 0, 0.5], ["O", "4e", 0, 0, 0.2368], ["O", "8h", 0.2592, 0.2592, 0]], "relaxed_in": "r²SCAN+U (U = 2.3 eV on Co and 2.5 eV on Fe)", "starting_structure": "a calculated one from the Materials Project"}, "values": {"sites": {"Sr": {"Vzz_1e21_V_per_m2": -1.34, "asymmetry": 0.0, "isotope": "87Sr", "quadrupole_coupling_size_MHz": 9.86, "highest_NQR_line_MHz": 1.64}, "Co": {"Vzz_1e21_V_per_m2": 9.89, "asymmetry": 0.0, "Vzz_axis": "along c (towards a neighbouring O)", "isotope": "59Co", "quadrupole_coupling_size_MHz": 100, "highest_NQR_line_MHz": 21.5}, "Fe": {"Vzz_1e21_V_per_m2": 4.12, "asymmetry": 0.0}, "O1": {"Vzz_1e21_V_per_m2": 10.7, "asymmetry": 0.0, "isotope": "17O", "quadrupole_coupling_size_MHz": 6.63, "highest_NQR_line_MHz": 1.99}, "O2": {"Vzz_1e21_V_per_m2": 13.1, "asymmetry": 0.23, "isotope": "17O", "quadrupole_coupling_size_MHz": 8.13, "highest_NQR_line_MHz": 2.41}}}, "ground_state": {"method": "r²SCAN+U", "program": "dft", "energy_above_hull_meV_per_atom": 32, "magnetic_order": "ferromagnetic"}, "notes_on_the_results": {"notes": ["By Löwdin's projections, Co's d orbitals hold 6.93 electrons, and dxy + dx²−y² − (dxz + dyz)/2 − dz² is +0.63, with z along the axis of Vzz. These counts move charge from anions to cations, so they compare only between sites with like neighbours, and to about 0.03 electron. A positive imbalance makes Vzz more positive, but uneven p orbitals, which aren't counted, often outweigh it.", "At Sr, Fe, O1 and O2, a coarser mesh of k-points may change the gradient by up to a quarter, or by 0.04 × 10²¹ V/m² where it is small.", "The remaining notes are on the crystal's structure and ground state.", "The crystal's relaxation began in space group Cm with 20 atoms in the primitive cell, and ended within 0.03 Å of the higher symmetry of space group I4/mmm.", "The electrons with a U may settle in several states, and this is the lowest that a search found in this cell.", "The crystal comes out as a metal with its U, which suits insulators: a U favours moments, and an order of charges or orbitals that would open a gap can be missed."]}, "run_times": {"this_property": ["r²SCAN+U single point with electric field gradients (80 atoms, 120 k-points, spin-polarised): 18 min on 32 vCPUs (AMD EPYC).", "r²SCAN+U single point with electric field gradients (80 atoms, 60 k-points, spin-polarised): 14 min on 16 vCPUs (AMD EPYC).", "r²SCAN+U single point (80 atoms, 128 k-points, spin-polarised): 13 min on 32 vCPUs (Intel Xeon).", "Together these used 20 vCPU-hours."]}}